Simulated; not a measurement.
{"material": "ZrO2 with La on 18.8% of the cation sites and compensating vacancies on 4.69% of the O sites, stress-free", "wanted": "its permittivity, stiffness and piezoelectric constants", "series": ["Fluorite oxides with 6 La on cation sites and 3 anion vacancies, in a cell of 32 formula units, stress-free: the host changes", "ZrO2 with 6 X on cation sites and 3 anion vacancies, in a cell of 32 formula units, stress-free: the element X changes", "ZrO2 with 2n La on cation sites and n anion vacancies, in a cell of 32 formula units, stress-free: the number n changes"], "method": "Plane-wave PAW DFT in our DFT code, at 0 K, in a neutral periodic cell of 32 formula units, Zr26La6O61, with a smooth cutoff centred at 570 eV (510 in HSE06). Structures were searched with the learned potential PET-MAD, and relaxed on the forces of r²SCAN+rVV10. The cations are in one fixed quasi-random arrangement. Vacancies and guest anions are on the lowest sites that a search of each stress-free phase found. The search for the tetragonal phase leans against forms in which Hf and Zr lose their eighth bond, so such a form can lie lower. The cell's edges are relaxed and its angles held, but for the monoclinic one. Values in r²SCAN, PBEsol, LDA and HSE06 are each relaxed again in that functional, on its own lattice. Gaps are between the last filled and the first empty level on four k-points that include Γ, after a search for lower electronic states. Optical permittivities and Born charges are by perturbation theory, on k-points that our DFT code refines. The ions' harmonic response, the stiffness and the Berry phases are by finite differences on the k-point (¼, ¼, ¼), and in HSE06 on those four points.", "definitions": "Permittivities are relative and at fixed strain, stiffnesses are at fixed field, and piezoelectric constants are the proper ones. All are those of one domain, with no part from moving walls, hopping defects or a change of phase. Axes 1, 2 and 3 are x, y and z, which lie along or near each cell's a, b and c. In the polar phase a is the long axis, and c points along the polarisation as counted from the fluorite structure. The tetragonal phase has a cell like the fluorite's, and its fourfold axis is that of its largest shift, which is usually a. d33f is along c, with the plane across it clamped. A mean is a third of the trace. The effective polar frequency is that at which one vibration with all the Born charges' strength would give the ions' part of the permittivity. The shifts are means along axis 3, for a field or a strain along it, and linearity is tested only there. Coordinations are Hoppe's effective ones.", "known_errors": ["Mean errors of r²SCAN+rVV10 against measurements at room temperature, with marks that were set beforehand: monoclinic and polar fluorites' static permittivity, 17% on 4 values (mark 25%); bulk yttria-stabilised zirconia's static permittivity, 21% on 4 values (mark 20%) and 44% on 1 change with doping, which misses; doped tetragonal and cubic films' static permittivity, 41% on 6 values (mark 25%), which misses; yttria-stabilised zirconia's optical permittivity, 9% on 1 value (mark 10%).", "For HfO2 and its alloys alone, the sizes were off by these amounts: static permittivity −31 to +145% (8 values).", "For ZrO2 and its alloys alone, the sizes were off by these amounts: static permittivity −11 to +27% (6 values); optical permittivity +9% (1 value).", "Laboratories differ by up to about half on these permittivities. Stiffnesses, piezoelectric constants, strained films and uncompensated vacancies weren't checked against measurements.", "Against denser k-meshes, in one or two doped cells, the semilocal permittivities, stiffnesses and e33 moved by 0.2% at most, and the shears' e by under 2%, but the one k-point splits tetragonal HfO2's two equal principal values by up to 6%.", "In 16 polar cells VASP, along our DFT code's patterns of shifts, differed on average by 2.9% in the ions' part of ε33, 3.7% in e33 and 0.6% in C33.", "In 3 doped hafnias, the standard deviation between two or three quasi-random arrangements was 0 to 2% in the monoclinic phase's mean static permittivity, 1 to 5% in the polar one's, 18 to 39% in the tetragonal one's and 7 to 43% in e33.", "In 5 doped zirconias, the standard deviation between two or three quasi-random arrangements was 0 to 1% in the monoclinic phase's mean static permittivity, 1 to 10% in the polar one's, 2 to 7% in the tetragonal one's and 3 to 32% in e33."], "doubts": ["Some of these results are doubtful; see the notes after them."], "phases": {"polar orthorhombic (Pca2₁)": {"not_found": "It distorted past our own limits for counting it as that phase, or changed its variant. It ended 0.39 Å rms from the pure polar phase, with 9 atoms over 0.7 Å from its sites, and 48% of the way to the tetragonal phase."}, "tetragonal (P4₂/nmc)": {"mean_static_permittivity": {"r²SCAN+rVV10": 31.4, "r²SCAN": 32.1, "PBEsol": 33.6, "LDA": 31.0, "HSE06": 30.6}, "static_permittivity's_principal_values": {"r²SCAN+rVV10": [27.6, 29.9, 36.9], "r²SCAN": [28.0, 30.8, 37.6], "PBEsol": [29.4, 31.4, 40.0], "LDA": [28.6, 30.0, 34.4], "HSE06": [27.1, 29.4, 35.5]}, "mean_optical_permittivity": {"r²SCAN+rVV10": 4.92, "r²SCAN": 4.89, "PBEsol": 5.36, "LDA": 5.36, "HSE06": 4.55}, "Hill_bulk_and_shear_moduli_GPa": {"r²SCAN+rVV10": [185, 78]}, "gap_eV": {"r²SCAN+rVV10": 4.04, "r²SCAN": 4.08, "PBEsol": 3.56, "LDA": 3.51, "HSE06": 5.26}, "lattice_constants_A": {"r²SCAN+rVV10": [5.232, 5.199, 5.209], "r²SCAN": [5.249, 5.212, 5.223], "PBEsol": [5.213, 5.183, 5.193], "LDA": [5.167, 5.143, 5.152], "HSE06": [5.23, 5.197, 5.207]}, "share_of_Hf_and_Zr_with_eight_bonds_of_those_that_vacancies_allow": {"r²SCAN+rVV10": 0.31, "r²SCAN": 0.31, "PBEsol": 0.31, "LDA": 0.43, "HSE06": 0.31}, "note": "In r²SCAN+rVV10 it's nearer to the cubic phase than to the tetragonal one.", "what_explains_them_in_r²SCAN+rVV10": {"volume_per_cation_site_A3": 35.42, "density_g_per_cm3": 6.125, "by_element": {"La": {"coordination": 7.4, "bond_A": 2.447, "bader_charge_e": 2.16, "mean_born_charge_e": 4.24, "shift_against_O_pm_per_MV_per_cm": 1.01}, "Zr": {"coordination": 6.5, "bond_A": 2.15, "bader_charge_e": 2.68, "mean_born_charge_e": 5.38, "shift_against_O_pm_per_MV_per_cm": 1.1}, "O": {"coordination": 3.3, "bond_A": 2.177, "bader_charge_e": -1.35, "mean_born_charge_e": -2.71}}, "largest_shear_stress_that_the_held_shape_leaves_GPa": 0.5, "anions'_mean_tetragonal_shift_along_a_b_c_A": [0.04, 0.02, 0.07], "vacancies'_and_guest_anions'_sites": [{"what": "anion vacancy", "bonded_sites": ["La", "Zr", "Zr", "Zr"], "nearest_dopant_A": 2.3, "nearest_vacancy_A": 3.7}, {"what": "anion vacancy", "bonded_sites": ["Zr", "Zr", "Zr", "Zr"], "nearest_dopant_A": 4.3, "nearest_vacancy_A": 5.8}, {"what": "anion vacancy", "bonded_sites": ["La", "Zr", "Zr", "Zr"], "nearest_dopant_A": 2.3, "nearest_vacancy_A": 3.7}], "effective_polar_frequency_per_cm": 252, "ions'_part_of_the_permittivity_33": {"linear": 26.3, "between fields of ±1 MV/cm": 26.3}}}, "monoclinic (P2₁/c)": {"mean_static_permittivity": {"r²SCAN+rVV10": 21.5, "r²SCAN": 21.8, "PBEsol": 22.1, "LDA": 21.0, "HSE06": 21.0}, "static_permittivity's_principal_values": {"r²SCAN+rVV10": [19.1, 21.9, 23.7], "r²SCAN": [19.2, 22.3, 23.9], "PBEsol": [19.5, 22.6, 24.3], "LDA": [18.6, 21.2, 23.1], "HSE06": [18.6, 21.3, 23.0]}, "mean_optical_permittivity": {"r²SCAN+rVV10": 4.72, "r²SCAN": 4.68, "PBEsol": 5.11, "LDA": 5.12, "HSE06": 4.35}, "Hill_bulk_and_shear_moduli_GPa": {"r²SCAN+rVV10": [149, 70]}, "gap_eV": {"r²SCAN+rVV10": 4.16, "r²SCAN": 4.18, "PBEsol": 3.7, "LDA": 3.67, "HSE06": 5.31}, "lattice_constants_A": {"r²SCAN+rVV10": [5.369, 5.235, 5.3], "r²SCAN": [5.396, 5.26, 5.31], "PBEsol": [5.361, 5.236, 5.285], "LDA": [5.307, 5.191, 5.247], "HSE06": [5.387, 5.257, 5.292]}, "what_explains_them_in_r²SCAN+rVV10": {"angles_deg": [90.0, 90.0, 97.2], "volume_per_cation_site_A3": 36.96, "density_g_per_cm3": 5.871, "by_element": {"La": {"coordination": 6.6, "bond_A": 2.404, "bader_charge_e": 2.14, "mean_born_charge_e": 4.31, "shift_against_O_pm_per_MV_per_cm": 0.78}, "Zr": {"coordination": 6.3, "bond_A": 2.135, "bader_charge_e": 2.66, "mean_born_charge_e": 5.18, "shift_against_O_pm_per_MV_per_cm": 0.68}, "O": {"coordination": 3.2, "bond_A": 2.158, "bader_charge_e": -1.35, "mean_born_charge_e": -2.63}}, "largest_shear_stress_that_the_held_shape_leaves_GPa": 0.4, "vacancies'_and_guest_anions'_sites": [{"what": "anion vacancy", "bonded_sites": ["La", "Zr", "Zr"], "nearest_dopant_A": 2.1, "nearest_vacancy_A": 2.9}, {"what": "anion vacancy", "bonded_sites": ["La", "Zr", "Zr"], "nearest_dopant_A": 2.2, "nearest_vacancy_A": 2.9}, {"what": "anion vacancy", "bonded_sites": ["La", "Zr", "Zr"], "nearest_dopant_A": 2.2, "nearest_vacancy_A": 6.4}], "effective_polar_frequency_per_cm": 306, "ions'_part_of_the_permittivity_33": {"linear": 16.9, "between fields of ±1 MV/cm": 16.9}}}}, "changes": {"from": "ZrO2, stress-free", "the tetragonal phase's mean static permittivity": {"r²SCAN+rVV10": -17.3, "r²SCAN": -24.7, "PBEsol": -17.9, "LDA": -9.2, "HSE06": -21.7, "methods_agree_on_the_sign": "yes"}, "the monoclinic phase's mean static permittivity": {"r²SCAN+rVV10": 1.7, "r²SCAN": 1.7, "PBEsol": 1.5, "LDA": 1.5, "HSE06": 1.8, "methods_agree_on_the_sign": "yes"}}, "r²SCAN+rVV10_structure_of_the_tetragonal_phase": {"cell_A": [[10.465, 0.0, 0.0], [0.0, 10.398, 0.0], [0.0, 0.0, 10.417]], "fractional_positions": {"La": "0.0006 0.0272 0.9988; 0.2273 0.5061 0.2677; 0.4921 0.2442 0.2505; 0.5056 0.5044 0.5041; 0.5004 0.7489 0.7618; 0.7700 0.4946 0.2470", "Zr": "0.9979 0.0052 0.5056; 0.9997 0.2366 0.2645; 0.9833 0.2669 0.7571; 0.0030 0.5189 0.9878; 0.9975 0.4891 0.5060; 0.9972 0.7641 0.2334; 0.9947 0.7629 0.7417; 0.2578 0.9760 0.2520; 0.2539 0.0108 0.7396; 0.2594 0.2472 0.9879; 0.2657 0.2524 0.5061; 0.2591 0.4902 0.7671; 0.2383 0.7687 0.9815; 0.2614 0.7520 0.5003; 0.5052 0.9753 0.0142; 0.5010 0.0008 0.5002; 0.5008 0.2476 0.7496; 0.5043 0.4863 0.0025; 0.5123 0.7523 0.2625; 0.7572 0.0040 0.2639; 0.7492 0.0032 0.7461; 0.7254 0.2290 0.9956; 0.7430 0.2555 0.5058; 0.7448 0.4923 0.7670; 0.7634 0.7627 0.9848; 0.7551 0.7622 0.5091", "O": "0.1329 0.1839 0.1219; 0.0912 0.0575 0.3353; 0.1513 0.1050 0.5936; 0.1140 0.1530 0.8477; 0.9901 0.4068 0.1495; 0.1215 0.3351 0.3927; 0.1115 0.3868 0.6588; 0.1448 0.3984 0.9179; 0.1292 0.6390 0.0978; 0.9659 0.6021 0.3371; 0.1651 0.5817 0.4907; 0.1236 0.6367 0.8323; 0.1302 0.8881 0.1109; 0.1609 0.8056 0.3369; 0.1079 0.8505 0.5955; 0.1358 0.8858 0.8476; 0.3684 0.0867 0.1097; 0.3429 0.1171 0.3777; 0.4030 0.1286 0.6163; 0.3510 0.1369 0.8520; 0.3547 0.3753 0.1099; 0.3678 0.3723 0.3861; 0.3604 0.3644 0.6391; 0.3899 0.3768 0.8700; 0.5278 0.5842 0.1659; 0.3807 0.6456 0.3717; 0.3501 0.6257 0.6506; 0.3633 0.6180 0.9228; 0.3699 0.8306 0.1338; 0.3928 0.8846 0.3779; 0.3610 0.8861 0.6238; 0.3748 0.8906 0.8881; 0.6339 0.0885 0.1303; 0.6213 0.1206 0.3994; 0.6448 0.1272 0.6451; 0.5876 0.1291 0.8965; 0.6395 0.3623 0.1093; 0.6394 0.3670 0.3839; 0.6234 0.3651 0.6367; 0.6297 0.3704 0.8721; 0.6621 0.6455 0.3823; 0.6648 0.6279 0.6459; 0.6361 0.6171 0.9148; 0.6161 0.8326 0.1056; 0.6383 0.8825 0.3612; 0.6233 0.8790 0.6068; 0.6435 0.8922 0.8720; 0.8619 0.1660 0.1355; 0.8641 0.1166 0.3844; 0.9031 0.1441 0.6227; 0.8433 0.1327 0.8625; 0.8833 0.3600 0.3951; 0.8636 0.3943 0.6399; 0.8798 0.3751 0.8973; 0.8727 0.6451 0.1000; 0.9140 0.6513 0.5915; 0.8770 0.6247 0.8515; 0.8620 0.8903 0.1340; 0.8919 0.8606 0.3819; 0.8668 0.8969 0.6295; 0.8842 0.8687 0.8700"}}, "notes_on_the_results": {"doubts": ["In every method the tetragonal cell has distorted with the cell's own period, and only 31 to 43% of the Hf and Zr that could have eight bonds keep them. That can halve its permittivity."]}, "run_times": ["one phase's search with PET-MAD, and its r²SCAN+rVV10 relaxations in our DFT code, 3 runs (93 atoms): 2,226 to 4,539 s each on 4 vCPUs (AMD EPYC).", "one phase's search with PET-MAD, and its r²SCAN+rVV10 relaxations in our DFT code, 3 runs (93 atoms): 4,273 to 5,627 s each on 8 vCPUs (AMD EPYC).", "r²SCAN+rVV10 relaxations and responses to fields and strains, for 2 phases, in our DFT code (93 atoms): 1,295 s on 16 vCPUs (AMD EPYC).", "the phases relaxed again in r²SCAN, in our DFT code, with steps from PET-MAD (93 atoms): 96 s on 8 vCPUs (AMD EPYC).", "r²SCAN relaxations and responses to fields and strains, for 2 phases, in our DFT code (93 atoms): 659 s on 16 vCPUs (AMD EPYC).", "the phases relaxed again in PBEsol, in our DFT code, with steps from PET-MAD (93 atoms): 83 s on 8 vCPUs (AMD EPYC).", "PBEsol relaxations and responses to fields and strains, for 2 phases, in our DFT code (93 atoms): 374 s on 16 vCPUs (AMD EPYC).", "the phases relaxed again in LDA, in our DFT code, with steps from PET-MAD (93 atoms): 105 s on 8 vCPUs (AMD EPYC).", "LDA relaxations and responses to fields and strains, for 2 phases, in our DFT code (93 atoms): 457 s on 16 vCPUs (AMD EPYC).", "HSE06 relaxations and responses to fields and strains, for 2 phases, in our DFT code (93 atoms): 188 s on one H200."]}